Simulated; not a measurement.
{"formula": "CuAl2(SeO3)4", "space_group": "P2_1/c", "property": "electric field gradients and quadrupole couplings", "method": {"name": "r²SCAN+U+rVV10 (U = 3 eV on Cu)", "program": "dft", "known_error": "In our tests on 74 crystals, none a known magnet or with a U, 83 quadrupole couplings lay typically 10% from the measured ones, but small ones can be far off, and in four salts with nearly degenerate d orbitals Fe's Mössbauer splittings were mostly 1.6 to 3 times too large."}, "notes": ["The gradients are for atoms at rest. Vzz is the tensor's principal value of largest size. A coupling is the size of eQVzz/h, for the isotope's tabulated quadrupole moment Q (Stone, IAEA, INDC(NDS)-0833, 2021). A site's number counts its element's sites in the structure's order.", "The gradients are those of the magnetic state, whose order, uneven filling of the orbitals or slight distortion can give a site a gradient or an asymmetry that the structure's symmetry forbids. Where it makes a site's atoms differ, the largest is given. An NQR line leaves out the hyperfine field of that order, which would split it.", "The remaining notes are on the crystal's structure and ground state.", "In our tests on ten oxides and oxychlorides of divalent Cu, the gap in r²SCAN with a U missed measured ones by 0.4 eV on average, and was from 1.0 too narrow to 0.4 too wide.", "r²SCAN+U+rVV10 can choose the wrong magnetic order, or give one to a crystal that really has none."], "caution": "The crystal's structure or ground state is in some doubt; see the notes after the results.", "structure": {"cell": {"a": 16.624, "b": 4.501, "c": 14.632, "beta": 115.43}, "sites": [["Cu", "2a", 0, 0, 0], ["Cu", "2b", 0.5, 0, 0], ["Al", "4e", 0.0768, 0.0812, 0.7274], ["Al", "4e", 0.4216, 0.6016, 0.1533], ["Se", "4e", 0.1077, 0.6064, 0.9011], ["Se", "4e", 0.181, 0.5689, 0.6635], ["Se", "4e", 0.3184, 0.094, 0.9879], ["Se", "4e", 0.3934, 0.1299, 0.2976], ["O", "4e", 0.0093, 0.7494, 0.3965], ["O", "4e", 0.04, 0.114, 0.2982], ["O", "4e", 0.0941, 0.7015, 0.1461], ["O", "4e", 0.1288, 0.0871, 0.0467], ["O", "4e", 0.1414, 0.6244, 0.3466], ["O", "4e", 0.1742, 0.1941, 0.2438], ["O", "4e", 0.3226, 0.6828, 0.5699], ["O", "4e", 0.3573, 0.0996, 0.7106], ["O", "4e", 0.3691, 0.563, 0.4203], ["O", "4e", 0.4077, 0.1907, 0.5591], ["O", "4e", 0.4588, 0.5889, 0.7569], ["O", "4e", 0.4932, 0.23, 0.8871]], "relaxed_in": "r²SCAN+U+rVV10 (U = 3 eV on Cu)", "starting_structure": "a guess, made by putting other elements into another crystal's structure, and relaxing or resizing it with learned potentials"}, "values": {"sites": {"Cu1": {"Vzz_1e21_V_per_m2": -16.6, "asymmetry": 0.14, "Vzz_axis": "at 89° to its shortest bond (to O)", "isotope": "63Cu", "quadrupole_coupling_size_MHz": 88.2, "highest_NQR_line_MHz": 44.2}, "Cu2": {"Vzz_1e21_V_per_m2": -15.0, "asymmetry": 0.17, "Vzz_axis": "at 88° to its shortest bond (to O)", "isotope": "63Cu", "quadrupole_coupling_size_MHz": 79.6, "highest_NQR_line_MHz": 40.0}, "Al1": {"Vzz_1e21_V_per_m2": 0.22, "asymmetry": 0.37, "isotope": "27Al", "quadrupole_coupling_size_MHz": 0.794, "highest_NQR_line_MHz": 0.232}, "Al2": {"Vzz_1e21_V_per_m2": 0.59, "asymmetry": 0.08, "isotope": "27Al", "quadrupole_coupling_size_MHz": 2.09, "highest_NQR_line_MHz": 0.625}, "Se1": {"Vzz_1e21_V_per_m2": -37.6, "asymmetry": 0.09}, "Se2": {"Vzz_1e21_V_per_m2": -37.0, "asymmetry": 0.11}, "Se3": {"Vzz_1e21_V_per_m2": -37.3, "asymmetry": 0.12}, "Se4": {"Vzz_1e21_V_per_m2": -37.4, "asymmetry": 0.1}, "O1": {"Vzz_1e21_V_per_m2": 14.3, "asymmetry": 0.63, "isotope": "17O", "quadrupole_coupling_size_MHz": 8.86, "highest_NQR_line_MHz": 2.49}, "O2": {"Vzz_1e21_V_per_m2": 14.4, "asymmetry": 0.58, "isotope": "17O", "quadrupole_coupling_size_MHz": 8.89, "highest_NQR_line_MHz": 2.52}, "O3": {"Vzz_1e21_V_per_m2": 14.2, "asymmetry": 0.31, "isotope": "17O", "quadrupole_coupling_size_MHz": 8.76, "highest_NQR_line_MHz": 2.58}, "O4": {"Vzz_1e21_V_per_m2": 13.8, "asymmetry": 0.33, "isotope": "17O", "quadrupole_coupling_size_MHz": 8.56, "highest_NQR_line_MHz": 2.51}, "O5": {"Vzz_1e21_V_per_m2": 13.5, "asymmetry": 0.08, "isotope": "17O", "quadrupole_coupling_size_MHz": 8.36, "highest_NQR_line_MHz": 2.51}, "O6": {"Vzz_1e21_V_per_m2": 13.4, "asymmetry": 0.18, "isotope": "17O", "quadrupole_coupling_size_MHz": 8.32, "highest_NQR_line_MHz": 2.48}, "O7": {"Vzz_1e21_V_per_m2": 13.6, "asymmetry": 0.16, "isotope": "17O", "quadrupole_coupling_size_MHz": 8.42, "highest_NQR_line_MHz": 2.51}, "O8": {"Vzz_1e21_V_per_m2": 13.8, "asymmetry": 0.1, "isotope": "17O", "quadrupole_coupling_size_MHz": 8.52, "highest_NQR_line_MHz": 2.55}, "O9": {"Vzz_1e21_V_per_m2": 13.8, "asymmetry": 0.3, "isotope": "17O", "quadrupole_coupling_size_MHz": 8.53, "highest_NQR_line_MHz": 2.52}, "O10": {"Vzz_1e21_V_per_m2": 13.8, "asymmetry": 0.33, "isotope": "17O", "quadrupole_coupling_size_MHz": 8.54, "highest_NQR_line_MHz": 2.51}, "O11": {"Vzz_1e21_V_per_m2": 14.2, "asymmetry": 0.6, "isotope": "17O", "quadrupole_coupling_size_MHz": 8.81, "highest_NQR_line_MHz": 2.49}, "O12": {"Vzz_1e21_V_per_m2": 14.1, "asymmetry": 0.65, "isotope": "17O", "quadrupole_coupling_size_MHz": 8.71, "highest_NQR_line_MHz": 2.44}}}, "ground_state": {"method": "r²SCAN+U+rVV10", "program": "dft", "energy_above_hull_meV_per_atom": 5, "magnetic_order": "antiferromagnetic", "kind_of_order_is_decided_in_this_method": false}, "notes_on_the_results": {"notes": ["By Löwdin's projections, Cu1's d orbitals hold 9.25 electrons, and dxy + dx²−y² − (dxz + dyz)/2 − dz² is −0.68, with z along the axis of Vzz; Cu2's d orbitals hold 9.25 electrons, and dxy + dx²−y² − (dxz + dyz)/2 − dz² is −0.67, with z along the axis of Vzz. These counts move charge from anions to cations, so they compare only between sites with like neighbours, and to about 0.03 electron. A positive imbalance makes Vzz more positive, but uneven p orbitals, which aren't counted, often outweigh it.", "The remaining notes are on the crystal's structure and ground state.", "The magnetic order is undecided, since the lowest states are too close to rank with confidence.", "The gap depends on the order: in r²SCAN+U+rVV10 and on the same k-points, another state, with a net moment of 1.0 μB per formula unit, has a gap that is 0.15 eV narrower.", "The electrons with a U may settle in several states, and this is the lowest that a search found in this cell."]}, "run_times": {"this_property": ["r²SCAN+U+rVV10 single point with electric field gradients (76 atoms, 48 k-points, spin-polarised): 9.3 min on 16 vCPUs (AMD EPYC).", "r²SCAN+U+rVV10 single point (76 atoms, 48 k-points, spin-polarised): 20 min on 16 vCPUs (Intel Xeon).", "Together these used 7.8 vCPU-hours."]}}